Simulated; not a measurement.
{"formula": "LaPt4Zn", "space_group": "F-43m", "property": "electric field gradients and quadrupole couplings", "method": {"name": "r²SCAN", "program": "dft", "known_error": "These runs use's own PAW data, which differ from the ground state's."}, "notes": ["The gradients are for atoms at rest. Vzz is the tensor's principal value of largest size.", "Spin–orbit coupling is left out, which can move the gradients at and beside Pt. In our tests it moved some heavy elements' by next to nothing, and Bi's in Bi₂Se₃ by over half.", "We haven't compared a gradient at Pt with measurement, so the known error doesn't cover it."], "values": {"sites": {"La": {"Vzz_1e21_V_per_m2": 0.0}, "Pt": {"Vzz_1e21_V_per_m2": -27.4, "asymmetry": 0.0, "Vzz_axis": "along ⟨111⟩"}, "Zn": {"Vzz_1e21_V_per_m2": 0.0}}}, "structure": {"cell": {"a": 7.614}, "sites": [["La", "4a", 0, 0, 0], ["Pt", "16e", 0.6241, 0.6241, 0.6241], ["Zn", "4c", 0.25, 0.25, 0.25]], "relaxed_in": "r²SCAN", "starting_structure": "a calculated one from the Alexandria database"}, "ground_state": {"method": "r²SCAN", "program": "dft", "energy_above_hull_meV_per_atom": 81, "magnetic_order": "none"}, "notes_on_the_results": {"notes": ["Among the atoms of Pt, Vzz lies along 4 different directions.", "By Löwdin's projections in the DFT code, Pt's d orbitals hold 9.01 electrons, and dxy + dx²−y² − (dxz + dyz)/2 − dz² is +0.17, with z along the axis of Vzz. These counts move charge from anions to cations, so they compare only between sites with like neighbours, and to about 0.03 electron. A positive imbalance makes Vzz more positive, but uneven p orbitals, which aren't counted, often outweigh it.", "The gradient at Pt is what is left of large parts that cancel.", "The remaining notes are on the crystal's structure and ground state.", "The crystal lies 81 meV per atom above another structure of this formula, one built by analogy with a form of LaNi₄Al, in space group Cmmm."]}, "run_times": {"this_property": ["r²SCAN single point with electric field gradients (6 atoms, 15×15×15 k-mesh): 49 s on 4 vCPUs (Intel Xeon).", "r²SCAN single point with electric field gradients on a coarser k-mesh as a check (6 atoms, 12×12×12 k-mesh): 28 s on 4 vCPUs (Intel Xeon).", "r²SCAN single point (6 atoms, 9×9×9 k-mesh): 13 s on 4 vCPUs (Intel Xeon).", "Together these used 6.0 vCPU-minutes."]}}